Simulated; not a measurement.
{"series": "Mg adatoms on faces of Fe", "what_changes": "the face", "about": "These values are gathered from the members' own records, and the series may have further members that aren't given here. A pair of members is compared in the methods that have both. The methods disagree on it if two put it in opposite orders, each by more than any stated margin, and it's otherwise too close to tell if one is within that margin. Signs are counted likewise. A percentage is null where the mean size is within the margin. Agreement between methods doesn't show that they're right.", "quantities": [{"quantity": "barrier for hopping, in the easiest direction, in eV", "methods_and_checks": ["Plane-wave PAW in the DFT code. Sites and paths were searched on a learned potential that was corrected to each member's first method, and were converged in every semilocal one, while any hybrid's values are single points. A barrier for hopping is the highest saddle on the lowest route that was found from the adatom's lowest site to a copy of it, less that site's energy. On flat faces, mostly of metals, r²SCAN+rVV10's barriers have a median error of 26% against 87 measurements, which misses our mark of 20%."], "members": [{"member": "Fe(100)", "RPBE": 0.234, "r²SCAN+rVV10": 0.307}, {"member": "Fe(110)", "note": "Its own record lists a doubt.", "RPBE": 0.078, "r²SCAN+rVV10": 0.07}], "agreement": {"margin": 0.02, "r²SCAN+rVV10 against RPBE": {"on_each_member's_sign": {"agree": 2, "disagree": 0}, "on_each_pair's_order": {"agree": 1, "disagree": 0}, "mean_difference": 0.0325, "mean_absolute_difference_as_percent_of_the_mean_size": 26.0, "mean_absolute_difference_in_changes_between_members_as_percent_of_their_mean_size": 51.9}}}, {"quantity": "adsorption energy, in eV", "methods_and_checks": ["Plane-wave PAW in the DFT code. Sites and paths were searched on a learned potential that was corrected to each member's first method, and were converged in every semilocal one, while any hybrid's values are single points. An adsorption energy is from the clean slab and the free atom, and is negative where the atom binds. Against 26 measured adsorption energies of metal atoms, nearly all on metals, r²SCAN+rVV10's median error is 26% (0.53 eV; always guessing the measured median gives 15%), and it binds too strongly in 21. That misses our mark of 10%."], "members": [{"member": "Fe(100)", "RPBE": -1.24, "r²SCAN+rVV10": -1.616}, {"member": "Fe(110)", "note": "Its own record lists a doubt.", "RPBE": -1.884, "r²SCAN+rVV10": -2.506}], "agreement": {"margin": 0.02, "r²SCAN+rVV10 against RPBE": {"on_each_member's_sign": {"agree": 2, "disagree": 0}, "on_each_pair's_order": {"agree": 1, "disagree": 0}, "mean_difference": -0.499, "mean_absolute_difference_as_percent_of_the_mean_size": 31.9, "mean_absolute_difference_in_changes_between_members_as_percent_of_their_mean_size": 38.2}}}]}